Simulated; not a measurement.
{"formula": "SrZn2(AsO4)2", "space_group": "P2_1/c", "property": "point defect", "of": {"defect": "Zn on Sr's site"}, "method": {"name": "HSE06 supercell at one k-point, with the atoms held where r²SCAN left them after a search in PBEsol, and corrected for its size", "program": "VASP 6.6.1, with our DFT code for the band gap and the permittivities, and pydefect 0.10.1 for the correction", "known_error": "This sort of defect wasn't checked systematically, but donors' levels deeper than 0.1 eV were 0.3 eV from measured ones on average, and anion vacancies' 0.5 eV; it binds localised holes less deeply than our study in r²SCAN, by up to 2 eV in the widest gaps."}, "notes": ["Charges from +2 to −2 were calculated, in a supercell of 104 atoms whose images lie 12.4 Å apart. There, at one mean-value k-point, away from Γ, VASP relaxed 20 defect structures with PBEsol, and then, with r²SCAN, the best at each charge that the defect held. A relaxation stops, often at its first step in the second functional, once it is predicted to gain under 4 meV more in the first or 8 meV in the second, and that gain is counted. One that runs out of steps may have up to 50 meV left. The size correction (after Kumagai and Oba) uses a static permittivity of 7.1 to 7.6 by axis.", "An electron that might trap itself beside it wasn't sought.", "The remaining notes are on the crystal's structure and ground state.", "The gap in r²SCAN is typically 20 to 30% too narrow, by our tests."], "caution": "Some of these results are doubtful; see the notes after them.", "values": {"stable_charges": null, "transition_levels": null}, "structure": {"cell": {"a": 8.597, "b": 9.753, "c": 9.278, "beta": 92.06}, "sites": [["Sr", "4e", 0.2487, 0.0834, 0.1149], ["Zn", "4e", 0.0769, 0.6851, 0.0485], ["Zn", "4e", 0.4276, 0.0735, 0.7217], ["As", "4e", 0.0595, 0.0827, 0.7512], ["As", "4e", 0.4503, 0.7033, 0.062], ["O", "4e", 0.0195, 0.0647, 0.312], ["O", "4e", 0.0607, 0.6255, 0.6151], ["O", "4e", 0.0693, 0.2002, 0.6189], ["O", "4e", 0.2382, 0.0664, 0.8324], ["O", "4e", 0.2832, 0.6322, 0.0002], ["O", "4e", 0.4164, 0.2056, 0.5677], ["O", "4e", 0.4283, 0.6331, 0.6186], ["O", "4e", 0.4746, 0.1037, 0.3025]], "relaxed_in": "r²SCAN", "starting_structure": "a measured one from the Crystallography Open Database"}, "ground_state": {"method": "r²SCAN", "program": "our DFT code", "energy_above_hull_meV_per_atom": 0, "magnetic_order": "none"}, "notes_on_the_results": {"notes": ["VASP then ran HSE06 on four of the defect's structures and on the perfect cell, with the atoms held. Those are the states that were stable in r²SCAN or might become so, and the hybrid hasn't tested any other charge. The valence-band top is the perfect cell's highest level, moved by r²SCAN's step from its k-point to the true top, and the gap of 5.1 eV is HSE06's by our DFT code.", "Its levels in HSE06 aren't settled, since the study in r²SCAN, with self-interaction taken out, traps a hole on it, and the hybrid binds it less than that study does, and by under 0.6 eV if at all, on a structure from that study.", "Counting from the valence-band top, the study from r²SCAN's energies, in the same gap, has (+1/0) at 1.30 eV. That study's energy at a charge of +1 isn't plain r²SCAN's, whose self-interaction tends to spread a carrier. The trapped hole's energy is taken from its orbital, as calculated in the same structure without that carrier.", "These further numbers aren't settled. By HSE06's own states, at +2, +1, 0 and −1, (+2/+1) lies 0.44 eV above the valence-band top, and (+1/0) lies 0.57 eV above the valence-band top."]}, "run_times": {"this_property": ["Our DFT code, r²SCAN single point (52 atoms, 16 k-points): 14 s on 16 vCPUs (AMD EPYC).", "Our DFT code, HSE06 single point (52 atoms, 8 k-points): 3.6 min on 32 vCPUs (AMD EPYC).", "Our DFT code, r²SCAN single point with band energies (52 atoms, 36 k-points, bands at 4 k-points): 24 s on 16 vCPUs (AMD EPYC).", "Our DFT code, r²SCAN DFPT Γ-point phonons, permittivity and Born charges with their ground state (52 atoms, 16 k-points, further k-points of its own for the field's response): 5.8 min on 16 vCPUs (AMD EPYC).", "pydefect, finite-size charge corrections, 36 runs: 2 to 5 s each on 4 vCPUs, summing to 90 s.", "Its runs, timed or not, include those on the perfect crystal, and the semilocal search for the defect's structures."]}}